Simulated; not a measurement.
{"formula": "BaZrGe3O9", "space_group": "P-6c2", "property": "effective masses", "method": {"name": "r²SCAN without spin–orbit coupling or phonons, as the bare bands' conductivity masses, averaged over each edge's carriers at 300 K", "program": "The DFT code and BoltzTraP2 26.3.1", "known_error": "We have no test on bands as narrow as its holes', whose masses depend strongly on the functional, and whose real carriers often hop as small polarons, while in our tests the electrons' masses of 12 semiconductors were 8% off HSE06's."}, "notes": ["A carrier's mass is the harmonic mean over directions.", "The distance to the next band is the least at one k-point, among the states within 0.1 eV of the edge.", "The remaining notes are on the crystal's structure and ground state.", "The gap in r²SCAN is typically 20 to 30% too narrow, by our tests."], "structure": {"cell": {"a": 6.947, "c": 10.492}, "sites": [["Ba", "2a", 0, 0, 0], ["Zr", "2c", "1/3", "2/3", 0], ["Ge", "6k", 0.4386, 0.0428, 0.25], ["O", "6k", 0.4021, 0.2772, 0.25], ["O", "12l", 0.0979, 0.4059, 0.1118]], "relaxed_in": "r²SCAN", "starting_structure": "a calculated one from the Open Quantum Materials Database"}, "values": {"electron_mass_mₑ": 0.5, "electron_masses_by_direction_mₑ": {"in the ab plane": 0.54, "along c": 0.44}, "electron_density_of_states_mass_mₑ": 0.49, "effective_density_of_conduction_states_at_300_K_per_cm3": 8.7e+18, "conduction_bottom_at": "Γ", "distance_to_the_next_conduction_band_eV": 1.16, "hole_mass_mₑ": 4.3, "hole_masses_by_direction_mₑ": {"in the ab plane": 13, "along c": 1.8}, "hole_density_of_states_mass_mₑ": 8.6, "effective_density_of_valence_states_at_300_K_per_cm3": 6.3e+20, "valence_top_at": "K", "distance_to_the_next_valence_band_eV": 0.02}, "ground_state": {"method": "r²SCAN", "program": "dft", "energy_above_hull_meV_per_atom": 12, "magnetic_order": "none"}, "run_times": {"this_property": ["r²SCAN single point with band energies, 5 runs (28 atoms, 48 k-points): from 16 s (bands at 21 k-points) to 94 s (bands at 320 k-points) on 16 vCPUs (AMD EPYC), summing to 4.6 min.", "BoltzTraP2, band interpolation and Boltzmann transport (28 atoms, 8 bands, 242 irreducible k-points): 7 s on 4 vCPUs (Intel Xeon).", "Together these used 74 vCPU-minutes."]}}